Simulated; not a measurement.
{"formula": "BeIn2Se4", "space_group": "I-4", "property": "relaxed structure and formation energy", "method": {"name": "r²SCAN+rVV10", "program": "dft"}, "notes": ["A learned potential took the relaxation's first steps, and DFT finished it. No distortion of lower symmetry was looked for, except any that an order of spins or orbitals brings, so the crystal may be unstable against one.", "The hull is built from a list of measured and predicted phases of these elements, in the same method. Most of those were relaxed by a learned potential and then loosely by DFT, which in a few left the potential's cell as it was.", "A label such as In1 counts that element's sites, in the structure's order.", "The formation energy is relative to hcp Be, fcc In and trigonal Se.", "The gap in r²SCAN+rVV10 is typically 20 to 30% too narrow, by our tests."], "values": {"formation_energy_eV_per_atom": -0.749, "energy_above_hull_meV_per_atom": 1, "cohesive_energy_eV_per_atom": 3.6, "band_gap_eV": 1.74, "gap_is_direct": true, "least_direct_gap_eV": 1.74, "density_g_per_cm3": 5.25, "volume_Å3_per_atom": 25.06, "magnetic_order": "none", "dimensions_of_bonding": 3, "is_polar": false, "nearest_neighbours_Å": {"Be–Se": 2.26, "In–Se": 2.6}, "neighbours": {"Be": "4 Se at 2.26 Å [BeSe₄ tetrahedron, angles 102 to 113°]", "In1": "4 Se at 2.60 Å [InSe₄ tetrahedron, angles 107 to 114°]", "In2": "4 Se at 2.60 Å [InSe₄ tetrahedron]", "Se": "1 Be at 2.26 Å and 2 In at 2.60 Å"}, "shortest_distances_of_other_pairs_Å": {"Be–In": 3.93, "In–In": 3.97}, "lowest_mixture_of_other_formulas": [{"formula": "In2Se3", "space_group": "I4_1/amd", "share_of_atoms": 0.714, "formation_energy_eV_per_atom": -0.674, "structure_is_by_analogy": true}, {"formula": "BeSe", "space_group": "F-43m", "share_of_atoms": 0.286, "formation_energy_eV_per_atom": -0.943, "structure_is_from": "the Materials Project"}], "energy_above_that_mixture_meV_per_atom": 1}, "structure": {"cell": {"a": 5.555, "c": 11.368}, "sites": [["Be", "2a", 0, 0, 0], ["In", "2b", 0, 0, 0.5], ["In", "2c", 0, 0.5, 0.25], ["Se", "8g", 0.1982, 0.2473, 0.8756]], "relaxed_in": "r²SCAN+rVV10", "before_relaxation": {"source": "a guess, made by putting other elements into another crystal's structure, and relaxing or resizing it with learned potentials", "space_group": "I-4", "cell": {"a": 5.594, "c": 11.427}, "sites": [["Be", "2a", 0, 0, 0], ["In", "2b", 0, 0, 0.5], ["In", "2c", 0, 0.5, 0.25], ["Se", "8g", 0.201, 0.2451, 0.8764]]}}, "notes_on_the_results": {"notes": ["Through its 4 Se, Be shares corners with 8 In. Through its 4 Se, each In shares corners with 4 Be and 4 In (In–Se–In 100°).", "Another structure of this formula, one built by analogy with a form of ZnIn₂Se₄, in space group I-42m, lies 3 meV per atom below the crystal, which counts as a tie, and its volume is about 2% larger.", "The relaxed crystal is itself among the listed phases, one built by analogy with a form of ZnIn₂Se₄.", "No moments survive from a start with parallel spins.", "The band gap is direct, at Γ."], "on_the_method": {"known_error": "On compounds with a large volume per atom in our tests, it missed measured formation enthalpies by 0.06 eV per atom and volumes by 1.7% on average. Its competing phases and elements may have used any of our builds. Put on one zero, their energies agreed within 0.13 meV per atom in nine of ten, but about one magnetic run in fifty ended in another state."}}, "run_times": {"relaxation_and_ground_state": ["The learned potential PET-MAD, first guess at the structure, which DFT may not use (7 atoms): 15 s on 4 vCPUs (AMD EPYC).", "r²SCAN+rVV10 single point, 2 runs (7 atoms): 15 s (4×4×4 k-mesh, spin-polarised) and 28 s (245 k-points) on 4 vCPUs (Intel Xeon).", "r²SCAN+rVV10 relaxation (7 atoms, 4×4×4 k-mesh, 5 steps): 14 s on 4 vCPUs (Intel Xeon).", "r²SCAN+rVV10 single point with band energies, 2 runs (7 atoms, 4×4×4 k-mesh): 6 s (bands at 3 k-points) and 17 s (bands at 49 k-points) on 4 vCPUs (Intel Xeon).", "Together these used 6.3 vCPU-minutes."]}}